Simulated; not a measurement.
{"formula": "NbRu2Zn", "space_group": "P4/mmm", "property": "Mössbauer parameters", "of": {"nucleus": "99Ru"}, "method": {"name": "r²SCAN", "program": "dft", "known_error": "In our tests its isomer shifts missed 11 measured ones by 0.06 mm/s on average, of a range of 1.9."}, "notes": ["The parameters are for atoms at rest. Velocities are for the γ ray of 89.4 keV. The coupling is eQVzz, for the excited level's tabulated quadrupole moment Q of +231 mb (Stone, IAEA, INDC(NDS)-0833, 2021).", "The isomer shift is against Ru metal, from the density at the nucleus by a straight line that is fitted to the measured shifts of 11 sites. Four of those are complex ions, which we calculated in salts of our own choice. We haven't compared this nucleus's calculated couplings with measured ones."], "structure": {"cell": {"a": 3.135, "c": 5.92}, "sites": [["Nb", "1a", 0, 0, 0], ["Ru", "2h", 0.5, 0.5, 0.2566], ["Zn", "1b", 0, 0, 0.5]], "relaxed_in": "r²SCAN", "starting_structure": "a calculated one from the Open Quantum Materials Database"}, "values": {"sites": {"Ru": {"isomer_shift_mm_per_s": -0.25, "quadrupole_coupling_mm_per_s": -0.55, "Vzz_1e21_V_per_m2": -7.13, "asymmetry": 0, "Vzz_axis": "along c (towards a neighbouring Ru)"}}}, "ground_state": {"method": "r²SCAN", "program": "dft", "energy_above_hull_meV_per_atom": 0, "magnetic_order": "none"}, "notes_on_the_results": {"notes": ["By Löwdin's projections, Ru's d orbitals hold 7.53 electrons, and dxy + dx²−y² − (dxz + dyz)/2 − dz² is −0.08, with z along the axis of Vzz. These counts move charge from anions to cations, so they compare only between sites with like neighbours, and to about 0.03 electron. A positive imbalance makes Vzz more positive, but uneven p orbitals, which aren't counted, often outweigh it."]}, "run_times": {"this_property": ["r²SCAN single point with electric field gradients (4 atoms, 16,848 k-points): 13 s on 16 vCPUs (AMD EPYC).", "r²SCAN single point with electric field gradients (4 atoms, 6,776 k-points): 24 s on 4 vCPUs (AMD EPYC).", "r²SCAN single point (4 atoms, 3,584 k-points): 17 s on 4 vCPUs (AMD EPYC).", "Together these used 6.2 vCPU-minutes."]}}